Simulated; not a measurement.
{"material": "amorphous Sr₀.₉Si₀.₁O₁.₁ on 4H-SiC", "family": "amorphous insulators on GaN and silicon carbide", "design": {"channel": "4H-SiC", "host": "Sr", "guest": "Si", "share": 0.1, "nitrogen": 0}, "what": "band alignment of amorphous Sr₀.₉Si₀.₁O₁.₁ on 4H-SiC(0001)", "method": "The line-up is the mean of 10 stacks in r²SCAN, and the insulator's edges are the median of 6 vibrating cells in dielectric-dependent PBE0. All were quenched with the learned potential PET-MAD. The channel's edges are HSE06's, with spin–orbit coupling. The code is our DFT code, but for the channel's lattice and spin–orbit shift and the permittivity, which are VASP's. The interfaces are abrupt, with no interlayer. A stack has a gap if r²SCAN gives it over 0.3 eV at its one k-point. The others are averaged in, and the barriers are unsound if they are the majority. VASP is version 6.6.1, in our patched build r9 for the channel, and our patched build r10 for the permittivity. Stacks and cells of the glass are tested by their structures, with limits of our own, and those that fail are left out of the means. A stack fails if no chain of bonds leads through its insulator, if it holds a molecule of N₂, or if it partly crystallised. A cell of the glass fails for either of the last two reasons, and also counts as partly crystallised if neighbouring cations' bond-order vectors q₆ overlap by over 0.5 on average. One with a bond between two anions is also run in r²SCAN on 2×2×2 k-points, and fails unless it has a gap of at least 0.5 eV there. Any that fail several tests are counted under only one. The method's own check against measurements was made without these tests. In 1 of the 6 cells of the glass that count, the relaxation stopped with a force of over 0.1 eV/Å left. The largest is 0.24 eV/Å. PET-MAD gives forces in two ways, as the gradient of its energy and by a quicker direct prediction, which needn't agree with it. The glass alone was quenched with the gradient. The stacks, and the glasses in the method's own check against measurements, were quenched with the direct forces. On average, the middles of the stacks' films are 81% as dense as the glass. The optical permittivity is from r²SCAN in VASP.", "check_against_measurements": {"summary": "Barriers for holes were compared with 18 photoemission values from three groups, mostly of simple oxides on GaN. A change of insulator within one group's values was 0.63 eV off, against 1.03 eV for predicting no change, but among the metal oxides alone it was hardly better than predicting no change. Barriers for electrons failed the same check (1.6 eV off, no better than no change), and oxynitrides, the interface's own dipole and the other properties are unchecked.", "properties": {"barrier for holes": {"bar": "missed, with an error in a change of 0.63 eV, where 0.5 was allowed and predicting no change gives 1.03", "least_change_taken_as_resolved": "0.65 eV"}}, "failed": {"barrier for electrons": "an error in a change of 1.63 eV, against a bar of 0.50 and 1.60 for predicting no change"}}, "known_limit": "Against 12 measured cases on GaN and SiC, ten of this method's conduction edges were within about 0.8 eV, as often high as low. MgO's was about 3 eV too low, and that of an oxide of Al and Ti 1.5 eV too high. So a change in the barrier for electrons between insulators was no better than predicting none.", "caveats": ["By our own rule, a cell is partly crystallised if its cations' strongest Bragg peak is over half a perfect crystal's. Glassy ones have 0.15 to 0.4 of it, and some lie between.", "The hybrid's gaps of these glasses can miss those of real films by about 2 eV either way. Silica's is 9.9 eV against a measured 8.9 (Afanas'ev and Stesmans, 2000), and MgO's barriers on GaN are 2.3 eV for holes and 0.1 for electrons, against a measured 1.2 and 2.8 (Supardan and colleagues, 2019)."], "percent_of_stacks_with_a_gap": 70.0, "channel_gap_ev": 3.137, "values": {"electron_barrier_ev": -0.13, "hole_barrier_ev": 1.748, "insulator_gap_ev": 4.755, "density_g_cm3": 4.24, "optical_permittivity": 3.188}, "standard_errors_of_sampling": {"electron_barrier_ev": 0.211, "hole_barrier_ev": 0.204, "insulator_gap_ev": 0.071, "density_g_cm3": 0.028, "optical_permittivity": 0.015}, "tests_of_the_structures": {"stacks": {"calculated": 10, "passed": 10}, "cells_of_the_glass": {"calculated": 6, "passed": 6}}, "definitions": "The barrier for holes is the channel's valence edge less the insulator's, and that for electrons is the insulator's conduction edge less the channel's. By our own rule, the glass's valence edge passes over one filled level for every 20 anions, which in oxides usually puts it 0.2 to 0.7 eV under the highest, and with nitrogen can put it further. Its conduction edge passes over up to as many empty levels that are spread over fewer than ten atoms.", "run_times": ["r²SCAN and HSE06 on the channel's crystal in our DFT code (8 atoms): 8 s on 16 vCPUs (Intel Xeon).", "melt and quench of the insulator on the channel with PET-MAD, 10 runs (277 atoms): 716 to 1,211 s each on 16 vCPUs (AMD EPYC).", "r²SCAN relaxation of the stack in our DFT code, 10 runs (373 atoms): 279 to 687 s each on 16 vCPUs (AMD EPYC, Intel Xeon).", "melt, quench and vibrations of the glass with PET-MAD, on its energy's gradient, 6 runs (103 atoms): 3,104 to 3,856 s each on 4 vCPUs (AMD EPYC).", "r²SCAN relaxation of the glass in our DFT code, 6 runs (103 atoms): 113 to 494 s each on 16 vCPUs (AMD EPYC).", "levels of the glass in our DFT code, once with HSE06 and twice with dielectric-dependent PBE0, 6 runs (103 atoms): 228 to 914 s each on 16 vCPUs (AMD EPYC, Intel Xeon)."]}